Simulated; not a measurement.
{"formula": "TiCo", "space_group": "Pm-3m", "property": "relaxed structure and ground state", "method": {"name": "rev-vdW-DF2", "program": "VASP 6.6.1", "in_general": "The crystal is relaxed with density functional theory in VASP, a plane-wave PAW code, using rev-vdW-DF2, a nonlocal van der Waals functional, with spin. DFT starts from a learned potential's guess (PET-MAD or PET-OMat) where that lies near the starting structure, and from the starting structure too where the guess goes far. A few collinear magnetic orders are tried wherever a moment survives, and the relaxation keeps the starting symmetry unless such an order lowers it. All this is at 0 K, for perfectly ordered crystals, without zero-point energy, spin–orbit coupling or a Hubbard U. VASP gives the energies, forces and stresses, and our own optimiser moves the atoms and the cell, with the stress corrected for the finite cutoff.", "caveats": ["This functional's exchange is a GGA's, which makes a magnetic insulator's gap far too narrow, or closes it. In our test rev-vdW-DF2 gave NiCl₂ 1.0 eV, where HSE06 gave 4.2."]}, "notes": ["This functional's exchange is a GGA's, which makes a magnetic insulator's gap far too narrow, or closes it. In our test rev-vdW-DF2 gave NiCl₂ 1.0 eV, where HSE06 gave 4.2."], "values": {"volume_Å3_per_atom": 12.96, "density_g_per_cm3": 6.84, "formation_energy_eV_per_atom": -0.413, "band_gap_eV": 0.0, "magnetic_order": "ferromagnetic", "net_spin_moment_μB_per_formula_unit": 0.78, "largest_atomic_spin_moment_μB": 0.83}, "structure": {"cell": {"a": 2.959}, "sites": [["Ti", "1a", 0, 0, 0], ["Co", "1b", 0.5, 0.5, 0.5]], "relaxed_in": "rev-vdW-DF2", "starting_structure": "a calculated one from the Materials Project", "before_relaxation": {"space_group": "Pm-3m", "cell": {"a": 2.986}, "sites": [["Ti", "1a", 0, 0, 0], ["Co", "1b", 0.5, 0.5, 0.5]]}}, "notes_on_the_results": {"notes": ["Relaxed TiCo: space group Pm-3m, 2 atoms in the primitive cell, 12.96 Å³ per atom, 6.84 g/cm³", "Neighbours: Ti has 8 Co at 2.56 Å and 6 Ti at 2.96 Å. Co has 8 Ti at 2.56 Å and 6 Co at 2.96 Å.", "Formation energy: −0.413 eV per atom, from ω-Ti (space group P6/mmm; rev-vdW-DF2 puts this form 11 meV per atom lower than hcp Ti) and ferromagnetic hcp Co (space group P6_3/mmc).", "Magnetism: ferromagnetic, with a net moment of 0.78 μB per formula unit (μ₀M = 0.351 T). The moments within atomic spheres, whose radii are about 0.4 of each atom's shortest bond and so grow with it, are Co 0.83 μB.", "This is the lowest state found from five collinear starts. On the structure relaxed from parallel spins, rougher runs with fewer k-points give the states these energies in meV per Co, by the share of Co–Co pairs that are opposed: parallel, −17.8; all at 2.95 Å (0.5 μB on Co), −6.6; 2/3 at 2.95 Å (0.4 μB on Co), −1.9; 1/3 at 2.95 Å (0.4 μB on Co), −1.2; no moments, 0. With each relaxed and with the full k-points, the best other state lies 19.0 meV per Co higher.", "Band gap (rev-vdW-DF2): none, so it is a metal. The density of states at the Fermi level, averaged over about 0.1 eV, is 1.03 per eV per atom. Its spin polarisation is 26%, in favour of the majority spin."]}, "run_times": {"this_calculation": ["VASP, rev-vdW-DF2 single point, 15 runs (light settings): from 16 s (2 atoms, 1,458 k-points) to 3.4 min (8 atoms, 512 k-points, spin-polarised) on 16 vCPUs, summing to 16 min.", "The learned potential PET-OMat, finite-difference Hessian to precondition DFT's relaxation, 17 runs: from 7 s to 10 s (both of those: 2 atoms) on 4 vCPUs (AMD EPYC), summing to 2.4 min.", "VASP, rev-vdW-DF2 relaxation, 17 runs: from 54 s (2 atoms, 4,394 k-points, 3 steps) to 32 min (8 atoms, 196 k-points, spin-polarised, 18 steps) on 16 vCPUs, summing to 2.1 h.", "VASP, rev-vdW-DF2 relaxation, unconverged (2 atoms, 4,394 k-points, spin-polarised, 26 steps): 11 min on 16 vCPUs (AMD EPYC).", "VASP, rev-vdW-DF2 single point with band energies (2 atoms, 4,394 k-points, bands at 146 k-points, spin-polarised): 64 s on 16 vCPUs (AMD EPYC).", "Together these used 42 vCPU-hours."]}}